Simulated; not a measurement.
{"formula": "ScMgPdPt", "space_group": "P4mm", "property": "relaxed structure and formation energy", "method": {"name": "r²SCAN", "program": "our DFT code", "known_error": "On alloys and other crystals with few anions or none in our tests, it missed measured formation enthalpies by 0.05 eV per atom and volumes by 1.5% on average. Its competing phases and elements may have used any of our builds. Put on one zero, their energies agreed within 0.13 meV per atom in nine of ten, but about one magnetic run in fifty ended in another state."}, "notes": ["A learned potential took the relaxation's first steps, and DFT finished it. No distortion of lower symmetry was looked for, except any that an order of spins or orbitals brings, so the crystal may be unstable against one.", "The values with spin–orbit coupling rest on a further run, with no atom moved. All the others leave it out. In our tests on six compounds, our DFT code and VASP differed by 0.01 eV per atom on average in the coupling's effect on the formation energy.", "The hull is built from a list of measured and predicted phases of these elements, in the same method. Most of those were relaxed by a learned potential and then loosely by DFT, which in a few left the potential's cell as it was.", "In our tests the cohesive energies of 22 transition metals missed by 0.4 eV per atom on average, and a compound carries its elements' errors in proportion.", "The states at the Fermi level are averaged over about 0.1 eV.", "The formation energy is relative to hcp Sc (ferromagnetic in r²SCAN, unlike the real metal; the moments lower that metal by about 40 meV per Sc atom), hcp Mg, fcc Pd (ferromagnetic in r²SCAN, unlike the real metal; the moments lower that metal by about 10 meV per Pd atom) and fcc Pt.", "Our list of phases has no other structure of this formula, so none was compared."], "structure": {"cell": {"a": 3.279, "c": 6.246}, "sites": [["Sc", "1a", 0, 0, 0], ["Mg", "1a", 0, 0, 0.4937], ["Pd", "1b", 0.5, 0.5, 0.7381], ["Pt", "1b", 0.5, 0.5, 0.2447]], "relaxed_in": "r²SCAN", "before_relaxation": {"source": "a calculated one from the Open Quantum Materials Database", "space_group": "P4mm", "cell": {"a": 3.304, "c": 6.251}, "sites": [["Sc", "1a", 0, 0, 0], ["Mg", "1a", 0, 0, 0.4924], ["Pd", "1b", 0.5, 0.5, 0.7385], ["Pt", "1b", 0.5, 0.5, 0.244]]}}, "values": {"formation_energy_eV_per_atom": -0.99, "energy_above_hull_meV_per_atom": 28, "cohesive_energy_eV_per_atom": 4.87, "band_gap_eV": 0.0, "states_at_fermi_level_per_eV_per_atom": 0.44, "unenhanced_sommerfeld_coefficient_mJ_per_K2_per_mol_of_atoms": 1.03, "density_g_per_cm3": 9.17, "volume_Å3_per_atom": 16.78, "magnetic_order": "none", "formation_energy_with_spin_orbit_eV_per_atom": -0.972, "band_gap_with_spin_orbit_eV": 0.0, "states_at_fermi_level_with_spin_orbit_per_eV_per_atom": 0.43, "dimensions_of_bonding": 3, "is_polar": true, "nearest_neighbours_Å": {"Mg–Pd": 2.78, "Sc–Pt": 2.78}, "neighbours": {"Sc": "4 Pt at 2.78 Å, 4 Pd at 2.84 Å, 2 Mg at 3.08 and 3.16 Å and 4 Sc at 3.28 Å", "Mg": "4 Pd at 2.78 Å, 4 Pt at 2.79 Å, 2 Sc at 3.08 and 3.16 Å and 4 Mg at 3.28 Å", "Pd": "4 Mg at 2.78 Å, 4 Sc at 2.84 Å, 2 Pt at 3.08 and 3.16 Å and 4 Pd at 3.28 Å", "Pt": "4 Sc at 2.78 Å, 4 Mg at 2.79 Å, 2 Pd at 3.08 and 3.16 Å and 4 Pt at 3.28 Å"}, "lowest_mixture_of_other_formulas": [{"formula": "MgPd", "space_group": "Pm-3m", "share_of_atoms": 0.5, "formation_energy_eV_per_atom": -0.717, "structure_is_from": "the Materials Project"}, {"formula": "ScPt", "space_group": "Cmcm", "share_of_atoms": 0.5, "formation_energy_eV_per_atom": -1.32, "structure_is_from": "OQMD"}], "energy_above_that_mixture_meV_per_atom": 28}, "notes_on_the_results": {"notes": ["The ScPt in the mixture lies 15 meV per atom below a measured form, which is in space group Pm-3m (COD 1523662).", "No lower state came from starting with parallel or opposed spins."]}, "run_times": {"relaxation_and_ground_state": ["The learned potential PET-MAD, first guess at the structure, which DFT may not use (4 atoms): 11 s on 4 vCPUs (AMD EPYC).", "Our DFT code, r²SCAN single point, 10 runs: from 4 s (4 atoms, 486 k-points, light settings) to 18 s (8 atoms, 256 k-points, spin-polarised, light settings) on 4 vCPUs (AMD EPYC), summing to 1.7 min.", "Our DFT code, r²SCAN relaxation (4 atoms, 512 k-points, 6 steps): 7 s on 4 vCPUs (AMD EPYC).", "Our DFT code, r²SCAN relaxation (4 atoms, 3,150 k-points, 8 steps): 21 s on 16 vCPUs (AMD EPYC).", "Our DFT code, r²SCAN single point with band energies (4 atoms, 648 k-points, bands at 288 k-points): 12 s on 4 vCPUs (AMD EPYC).", "Our DFT code, r²SCAN single point with density of states (4 atoms, 1,944 k-points): 20 s on 4 vCPUs (AMD EPYC).", "Our DFT code, r²SCAN+SOC single point with density of states (4 atoms, 1,944 k-points): 16 s on 16 vCPUs (AMD EPYC).", "Together these used 20 vCPU-minutes."]}}